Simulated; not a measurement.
{"formula": "InGa3Sb4", "space_group": "P-43m", "property": "Seebeck coefficient against doping and temperature", "of": {"carriers": "holes"}, "method": {"name": "Boltzmann equation at a constant relaxation time, on r²SCAN's bands with spin–orbit coupling and without rVV10", "program": "The DFT code and BoltzTraP2 26.3.1", "known_error": "In our tests on six undoped semimetals at 300 K, it had the wrong sign in four, and missed the measured coefficients by 9 to 177 μV/K. In later tests with the DFT code on ScAs and WSi₂, whose bands overlap by over 1 eV, it had the right signs, and missed their small coefficients by up to 7 μV/K. In our tests on 18 doped crystals with gaps under 1 eV in r²SCAN, it missed 76 measured coefficients by 24 μV/K in the median, and nine in ten by under 100."}, "notes": ["BoltzTraP2 interpolated the bands from 86 k-points that symmetry leaves distinct, and misses further points near the edges by about 7 meV.", "Each mass is that of one parabolic band with as many holes and the same conductivity or Seebeck coefficient. Those are of the holes alone, and count the undoped crystal's own among them.", "While one sign of carrier conducts, the coefficient depends on how the relaxation time changes with energy, and not on its length. The second set of values has scattering in proportion to the density of states, which in doped crystals missed measurements by more, nearly always falling short, and sometimes had the wrong sign.", "Doping only moves the Fermi level in the static crystal's bands, which is crude at 10²¹ per cm³. Phonon drag and polarons are left out, and whether the crystal can be so doped or so heated isn't calculated.", "The remaining notes are on the crystal's structure and ground state.", "With spin–orbit coupling a gap in r²SCAN+rVV10 is usually too narrow, so it needn't be nearer the real one than the gap without."], "caution": "Some of these results are doubtful; see the notes after them.", "values": {"net_doping_per_cm3": [1e+18, 1e+19, 1e+20, 1e+21], "seebeck_coefficient_microvolt_per_K": {"300 K": [56, 189, 68, null], "600 K": [-36, 187, 128, null], "900 K": [-91, 55, 172, null]}, "seebeck_coefficient_with_scattering_by_density_of_states_microvolt_per_K": {"300 K": [-68, -178, 28, null], "600 K": [-11, -84, -45, null], "900 K": [-5, -36, -98, null]}, "conductivity_over_relaxation_time_1e18_per_ohm_m_s": {"300 K": [0.25, 0.86, 7.6, null], "600 K": [0.74, 1.0, 7.4, null], "900 K": [1.8, 1.7, 7.2, null]}, "undoped_seebeck_coefficient_microvolt_per_K": {"300 K": -57, "600 K": -76, "900 K": -107}, "undoped_seebeck_coefficient_with_scattering_by_density_of_states_microvolt_per_K": {"300 K": -17, "600 K": 1, "900 K": -2}, "undoped_conductivity_over_relaxation_time_1e18_per_ohm_m_s": {"300 K": 0.31, "600 K": 0.81, "900 K": 1.9}, "undoped_carriers_of_each_sign_per_cm3": {"300 K": 2.6e+17, "600 K": 1.5e+18, "900 K": 6e+18}, "fermi_level_below_the_valence_band_top_eV": {"300 K": [-0.05, 0.02, 0.16, null], "600 K": [-0.12, -0.03, 0.14, null], "900 K": [-0.15, -0.09, 0.11, null]}, "conductivity_mass_in_electron_masses": {"300 K": [0.34, 0.34, 0.37, null], "600 K": [0.35, 0.36, 0.38, null], "900 K": [0.38, 0.38, 0.4, null]}, "seebeck_mass_in_electron_masses": {"300 K": [0.46, 0.46, 0.5, null], "600 K": [0.48, 0.49, 0.54, null], "900 K": [0.53, 0.54, 0.58, null]}, "highest_power_factor_over_relaxation_time_1e10_W_per_m_K2_s": {"300 K": 3.8, "600 K": 14, "900 K": 31}, "doping_at_that_power_factor_per_cm3": {"300 K": 3e+19, "600 K": 9e+20, "900 K": 9e+20}, "seebeck_coefficient_at_that_power_factor_microvolt_per_K": {"300 K": 122, "600 K": 52, "900 K": 76}, "with_a_coefficient_of_at_least_100_microvolt_per_K": {"highest_power_factor_over_relaxation_time_1e10_W_per_m_K2_s": {"600 K": 13, "900 K": 29}, "doping_at_that_power_factor_per_cm3": {"600 K": 2e+20, "900 K": 4e+20}, "seebeck_coefficient_at_that_power_factor_microvolt_per_K": {"600 K": 101, "900 K": 101}}, "gap_of_these_bands_eV": 0.0}, "structure": {"cell": {"a": 6.211}, "sites": [["In", "1a", 0, 0, 0], ["Ga", "3c", 0, 0.5, 0.5], ["Sb", "4e", 0.2583, 0.2583, 0.2583]], "relaxed_in": "r²SCAN+rVV10", "starting_structure": "an ordered model of a disordered alloy, made by putting other elements into a structure from the Materials Project or the Crystallography Open Database and relaxing it with the learned potential PET-OMat"}, "ground_state": {"method": "r²SCAN+rVV10", "program": "dft", "energy_above_hull_meV_per_atom": 14, "magnetic_order": "none"}, "notes_on_the_results": {"notes": ["The undoped crystal's own electrons and holes change the coefficient by 10 μV/K or more up to 10¹⁹ per cm³ at 300 K, up to 10¹⁹ at 600 K and up to 10¹⁹ at 900 K, and the second set's often at heavier doping and lower temperature too. Those values, of which some even have their sign reversed, hang on the gap, and on giving electrons and holes the same relaxation time. r²SCAN can close a real gap.", "The bands have next to no gap or overlap, against a gap of 0.20 eV without spin–orbit coupling. A narrow gap or an overlap can change much with the method, and these results with it.", "Within 0.3 eV of their top, the valence bands have maxima at Γ (one valley) and at Γ (one valley, 0.02 eV lower).", "The undoped values hang on the gap, and the coefficient above all on the assumption that electrons and holes have the same relaxation time. At 600 K the two sets disagree even in its sign, so the bands alone don't settle it.", "A null Seebeck coefficient at one doping is where the Fermi level would lie over 0.5 eV beyond the gap, which wasn't calculated.", "The highest power factor is sought among the dopings of 10¹⁷ to 10²¹ per cm³ that give the coefficient the carriers' own sign, and leave the Fermi level within 0.5 eV of the gap. At 600 and 900 K it is still rising at one of those limits. At 600 and 900 K its coefficient is under 100 μV/K in size, so the carriers' own conduction of heat would leave a poor thermoelectric.", "The remaining notes are on the crystal's structure and ground state.", "In r²SCAN+rVV10, a gap as narrow as this crystal's is often half the real one, or less."]}, "run_times": {"this_property": ["r²SCAN single point, 2 runs (8 atoms): 6 s (54 k-points) and 9 s (256 k-points) on 4 vCPUs (AMD EPYC).", "r²SCAN single point with band energies, 3 runs (8 atoms, 5×5×5 k-mesh): from 7 s (bands at 2 k-points) to 12 s (bands at 36 k-points) on 4 vCPUs (AMD EPYC), summing to 27 s.", "r²SCAN+SOC single point with band energies, 4 runs (8 atoms, 5×5×5 k-mesh): from 11 s (bands at 10 k-points) to 18 s (bands at 31 k-points) on 16 vCPUs (AMD EPYC), summing to 57 s.", "BoltzTraP2, band interpolation and Boltzmann transport (8 atoms, 14 bands, 86 irreducible k-points): 8 s on 4 vCPUs (AMD EPYC).", "BoltzTraP2, band interpolation and search for valleys (8 atoms, 14 bands, 86 irreducible k-points): 8 s on 4 vCPUs (AMD EPYC).", "Together these used 19 vCPU-minutes."]}}